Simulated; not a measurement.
{"formula": "RbLi2SnF8", "space_group": "P-1", "property": "refractive index and optical absorption", "method": {"name": "r²SCAN by independent particles, moved to HSE06's gap, without excitons, local fields, phonons or spin–orbit coupling", "program": "dft", "known_error": "We have no test on magnets, and in our tests on 54 other crystals with direct gaps over 1.2 eV, it missed the refractive index measured below the gap by 3% on average."}, "notes": ["In a magnet one shift for all transitions is crude, and those within an ion's own shell, which colour many such crystals, are missing.", "The onsets share the error of HSE06's gap. We have no test on such magnets, and in our tests on 44 magnetic insulators of 3d metals HSE06 missed the measured gap by 0.7 eV on average.", "Coordinates of k are in the reciprocal axes of the conventional cell.", "The remaining notes are on the crystal's structure and ground state.", "Where the moments lie on non-metals, the gap in r²SCAN can be far narrower than a hybrid functional's.", "r²SCAN can choose the wrong magnetic order, or give one to a crystal that really has none."], "caution": "The crystal's structure or ground state is in some doubt; see the notes after the results.", "values": {"refractive_index_at_long_wavelengths": 1.42, "electronic_permittivity": 2.01, "refractive_index_at_589_nm": 1.43, "refractive_index_at_589_nm_by_polarisation": {"at 33° from b": 1.38, "at 50° from c": 1.38, "at 44° from a": 1.52}, "birefringence_at_long_wavelengths": 0.126, "birefringence_at_589_nm": 0.147, "abbe_number": 43, "onset_of_direct_absorption_at_1_per_μm_eV": 4.46, "onset_above_band_gap_eV": 0.09, "onset_of_direct_absorption_at_10_per_μm_eV": 5.37, "direct_absorption_at_589_nm_per_μm": 0, "efficiency_of_an_ideal_solar_cell_0.5_μm_thick_by_direct_absorption_percent": 0.0}, "structure": {"cell": {"a": 4.714, "b": 4.699, "c": 7.929, "alpha": 92.42, "beta": 92.71, "gamma": 91.41}, "sites": [["Rb", "1a", 0, 0, 0], ["Li", "2i", 0.4798, 0.5029, 0.316], ["Sn", "1b", 0, 0, 0.5], ["F", "2i", 0.2061, 0.1857, 0.3234], ["F", "2i", 0.2191, 0.2091, 0.6863], ["F", "2i", 0.2859, 0.6968, 0.5028], ["F", "2i", 0.3504, 0.5289, 0.0792]], "relaxed_in": "r²SCAN", "starting_structure": "a calculated one from the Alexandria database"}, "ground_state": {"method": "r²SCAN", "program": "dft", "energy_above_hull_meV_per_atom": 56, "magnetic_order": "ferromagnetic", "kind_of_order_is_decided_in_this_method": false}, "notes_on_the_results": {"notes": ["Every transition is moved up by 1.96 eV, which makes the least direct gap 4.37 eV, as in HSE06. That is also its band gap.", "The transition across r²SCAN's least direct gap, at the zone-boundary point k = (0.5, 0, 0), is weak: its Kane energy 2|p|²/m is 0.01 eV, as a mean over polarisations. No transition at that point up to 3.0 eV higher has a mean Kane energy of 1 eV.", "Some polarisation reaches 1 per μm at 4.38 eV, and each has done so by 8.70 eV. But they don't all reach it at once until 9.02 eV.", "Up to 11 eV, the mean ε₂, smoothed by 0.1 eV, has peaks of 2.8 at 5.6 eV, 0.84 at 9.9 eV and 0.60 at 10.9 eV.", "The remaining notes are on the crystal's structure and ground state.", "The magnetic order is undecided, since the lowest states are too close to rank with confidence."]}, "run_times": {"this_property": ["HSE06 single point with band energies (12 atoms, 50 k-points, bands at 8 k-points, spin-polarised): 35 s on 16 vCPUs (Intel Xeon).", "r²SCAN single point with independent-particle optics (12 atoms, 224 k-points, 112-point k-mesh for the optics, 81 bands, k·p interpolation between the k-points, spin-polarised): 30 s on 16 vCPUs (Intel Xeon).", "r²SCAN single point with independent-particle optics (12 atoms, 224 k-points, 1 k-point for the optics, 18 empty bands, spin-polarised): 32 s on 16 vCPUs (Intel Xeon).", "Together these used 26 vCPU-minutes."]}}